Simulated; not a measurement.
{"material": "amorphous Hf₀.₇La₀.₃O₁.₅₉N₀.₁₈ on 4H-SiC", "family": "amorphous insulators on GaN and silicon carbide", "design": {"channel": "4H-SiC", "host": "Hf", "guest": "La", "share": 0.3, "nitrogen": 0.1}, "what": "one periodic stack of amorphous Hf₀.₇La₀.₃O₁.₅₉N₀.₁₈ and 4H-SiC(0001), with two interfaces", "formula": "Hf23La10C120H24N6O64Si120", "method": "Quenched from the melt with the learned potential PET-MAD, and partly relaxed in r²SCAN with the channel's inner planes held. The barriers use this stack's line-up, HSE06 edges for the channel, and dielectric-dependent PBE0 edges for the vibrating glass. The channel is two mirrored halves, whose backs are capped with hydrogen and face each other across a gap.", "check_against_measurements": {"summary": "Barriers for holes were compared with 18 photoemission values from three groups, mostly of simple oxides on GaN. A change of insulator within one group's values was 0.63 eV off, against 1.03 eV for predicting no change, but among the metal oxides alone it was hardly better than predicting no change. Barriers for electrons failed the same check (1.6 eV off, no better than no change), and oxynitrides, the interface's own dipole and the other properties are unchecked.", "properties": {"barrier for holes": {"bar": "missed, with an error in a change of 0.63 eV, where 0.5 was allowed and predicting no change gives 1.03", "least_change_taken_as_resolved": "0.65 eV"}}, "failed": {"barrier for electrons": "an error in a change of 1.63 eV, against a bar of 0.50 and 1.60 for predicting no change"}}, "known_limit": "Against 12 measured cases on GaN and SiC, ten of this method's conduction edges were within about 0.8 eV, as often high as low. MgO's was about 3 eV too low, and that of an oxide of Al and Ti 1.5 eV too high. So a change in the barrier for electrons between insulators was no better than predicting none.", "caveats": ["By our own rule, a cell is partly crystallised if its cations' strongest Bragg peak is over half a perfect crystal's. Glassy ones have 0.15 to 0.4 of it, and some lie between.", "The hybrid's gaps of these glasses can miss those of real films by about 2 eV either way. Silica's is 9.9 eV against a measured 8.9 (Afanas'ev and Stesmans, 2000), and MgO's barriers on GaN are 2.3 eV for holes and 0.1 for electrons, against a measured 1.2 and 2.8 (Supardan and colleagues, 2019)."], "against_photoemission": "This very pair wasn't compared. In the check's HfO₂ on 4H-SiC, the insulator's conduction edge over the channel's valence edge is 0.23 eV above one group's measured value, and the barrier for holes is 0.57 eV above one group's measured value. Nitrogen moves the valence edge, and this design may miss by another amount.", "quench_ps": 13.8, "partly_crystallised": false, "strongest_bragg_peak_of_the_cations": 0.456, "barriers_ev": {"electrons": 0.257, "holes": 1.699}, "r2scan_gap_at_one_k_point_ev": 2.128, "largest_force_left_ev_angstrom": 0.086, "structure_from_learned_potential": {"lattice_angstrom": [[9.228, 5.328, 0.0], [-9.228, 5.328, 0.0], [0.0, 0.0, 44.44]], "sites_fractional": [["Si", 0.9936, 0.4964, 0.6175], ["Si", 0.1605, 0.8288, 0.6176], ["Si", 0.0038, 0.0038, 0.6185], ["Si", 0.1664, 0.3376, 0.6173], ["Si", 0.3349, 0.6675, 0.6166], ["Si", 0.3378, 0.1604, 0.617], ["Si", 0.4972, 0.4958, 0.6172], ["Si", 0.6695, 0.8295, 0.6175], ["Si", 0.5074, 0.9984, 0.617], ["Si", 0.667, 0.3321, 0.6182], ["Si", 0.8298, 0.6612, 0.6165], ["Si", 0.8333, 0.1677, 0.6182], ["C", 0.1641, 0.6629, 0.6038], ["C", 0.3345, 0.9932, 0.6032], ["C", 0.1713, 0.1697, 0.6041], ["C", 0.3333, 0.5005, 0.6026], ["C", 0.5026, 0.8311, 0.6027], ["C", 0.5007, 0.3311, 0.6034], ["C", 0.664, 0.6623, 0.6025], ["C", 0.8348, 0.0011, 0.6039], ["C", 0.6682, 0.1671, 0.6029], ["C", 0.8315, 0.4966, 0.6023], ["C", 0.9977, 0.8335, 0.603], ["C", 0.9982, 0.3324, 0.6032], ["Si", 0.1659, 0.6659, 0.5605], ["Si", 0.3335, 0.9986, 0.5604], ["Si", 0.1674, 0.1672, 0.5608], ["Si", 0.3334, 0.5002, 0.5601], ["Si", 0.5004, 0.8329, 0.5602], ["Si", 0.5004, 0.3331, 0.5605], ["Si", 0.666, 0.6659, 0.5602], ["Si", 0.8336, 0.0003, 0.5608], ["Si", 0.6671, 0.1669, 0.5603], ["Si", 0.8329, 0.4991, 0.5601], ["Si", 0.9995, 0.8337, 0.5605], ["Si", 0.9993, 0.333, 0.5604], ["C", 0.1667, 0.5, 0.546], ["C", 0.3333, 0.8333, 0.546], ["C", 0.1667, 1.0, 0.546], ["C", 0.3333, 0.3333, 0.546], ["C", 0.5, 0.6667, 0.546], ["C", 0.5, 0.1667, 0.546], ["C", 0.6667, 0.5, 0.546], ["C", 0.8333, 0.8333, 0.546], ["C", 0.6667, 1.0, 0.546], ["C", 0.8333, 0.3333, 0.546], ["C", 0.0, 0.6667, 0.546], ["C", 0.0, 0.1667, 0.546], ["Si", 0.1667, 0.5, 0.5033], ["Si", 0.3333, 0.8333, 0.5033], ["Si", 0.1667, 1.0, 0.5033], ["Si", 0.3333, 0.3333, 0.5033], ["Si", 0.5, 0.6667, 0.5033], ["Si", 0.5, 0.1667, 0.5033], ["Si", 0.6667, 0.5, 0.5033], ["Si", 0.8333, 0.8333, 0.5033], ["Si", 0.6667, 1.0, 0.5033], ["Si", 0.8333, 0.3333, 0.5033], ["Si", 0.0, 0.6667, 0.5033], ["Si", 0.0, 0.1667, 0.5033], ["C", 0.1667, 0.6667, 0.4892], ["C", 0.3333, 0.0, 0.4892], ["C", 0.1667, 0.1667, 0.4892], ["C", 0.3333, 0.5, 0.4892], ["C", 0.5, 0.8333, 0.4892], ["C", 0.5, 0.3333, 0.4892], ["C", 0.6667, 0.6667, 0.4892], ["C", 0.8333, 0.0, 0.4892], ["C", 0.6667, 0.1667, 0.4892], ["C", 0.8333, 0.5, 0.4892], ["C", 0.0, 0.8333, 0.4892], ["C", 0.0, 0.3333, 0.4892], ["Si", 0.1667, 0.6667, 0.4467], ["Si", 0.3333, 0.0, 0.4467], ["Si", 0.1667, 0.1667, 0.4467], ["Si", 0.3333, 0.5, 0.4467], ["Si", 0.5, 0.8333, 0.4467], ["Si", 0.5, 0.3333, 0.4467], ["Si", 0.6667, 0.6667, 0.4467], ["Si", 0.8333, 0.0, 0.4467], ["Si", 0.6667, 0.1667, 0.4467], ["Si", 0.8333, 0.5, 0.4467], ["Si", 0.0, 0.8333, 0.4467], ["Si", 0.0, 0.3333, 0.4467], ["C", 1.0, 0.5, 0.4326], ["C", 0.1667, 0.8333, 0.4326], ["C", 0.0, 0.0, 0.4326], ["C", 0.1667, 0.3333, 0.4326], ["C", 0.3333, 0.6667, 0.4326], ["C", 0.3333, 0.1667, 0.4326], ["C", 0.5, 0.5, 0.4326], ["C", 0.6667, 0.8333, 0.4326], ["C", 0.5, 1.0, 0.4326], ["C", 0.6667, 0.3333, 0.4326], ["C", 0.8333, 0.6667, 0.4326], ["C", 0.8333, 0.1667, 0.4326], ["Si", 1.0, 0.5, 0.39], ["Si", 0.1667, 0.8333, 0.39], ["Si", 0.0, 0.0, 0.39], ["Si", 0.1667, 0.3333, 0.39], ["Si", 0.3333, 0.6667, 0.39], ["Si", 0.3333, 0.1667, 0.39], ["Si", 0.5, 0.5, 0.39], ["Si", 0.6667, 0.8333, 0.39], ["Si", 0.5, 1.0, 0.39], ["Si", 0.6667, 0.3333, 0.39], ["Si", 0.8333, 0.6667, 0.39], ["Si", 0.8333, 0.1667, 0.39], ["C", 0.1667, 0.6667, 0.3758], ["C", 0.3333, 0.0, 0.3758], ["C", 0.1667, 0.1667, 0.3758], ["C", 0.3333, 0.5, 0.3758], ["C", 0.5, 0.8333, 0.3758], ["C", 0.5, 0.3333, 0.3758], ["C", 0.6667, 0.6667, 0.3758], ["C", 0.8333, 0.0, 0.3758], ["C", 0.6667, 0.1667, 0.3758], ["C", 0.8333, 0.5, 0.3758], ["C", 0.0, 0.8333, 0.3758], ["C", 0.0, 0.3333, 0.3758], ["H", 0.1667, 0.6667, 0.3518], ["H", 0.3333, 0.0, 0.3518], ["H", 0.1667, 0.1667, 0.3518], ["H", 0.3333, 0.5, 0.3518], ["H", 0.5, 0.8333, 0.3518], ["H", 0.5, 0.3333, 0.3518], ["H", 0.6667, 0.6667, 0.3518], ["H", 0.8333, 0.0, 0.3518], ["H", 0.6667, 0.1667, 0.3518], ["H", 0.8333, 0.5, 0.3518], ["H", 0.0, 0.8333, 0.3518], ["H", 0.0, 0.3333, 0.3518], ["Si", 0.001, 0.5052, 0.0005], ["Si", 0.1678, 0.8412, 0.0014], ["Si", 0.9966, 0.003, 0.9988], ["Si", 0.1673, 0.3389, 0.9998], ["Si", 0.331, 0.6718, 0.9995], ["Si", 0.3324, 0.1729, 0.0017], ["Si", 0.5047, 0.505, 0.9984], ["Si", 0.6672, 0.8371, 0.9978], ["Si", 0.4983, 0.0071, 0.0], ["Si", 0.6665, 0.3349, 0.0024], ["Si", 0.8369, 0.6738, 0.0008], ["Si", 0.8338, 0.1707, 0.0006], ["C", 0.1661, 0.6718, 0.0144], ["C", 0.3337, 0.0053, 0.0151], ["C", 0.1636, 0.17, 0.0138], ["C", 0.3362, 0.5056, 0.013], ["C", 0.5, 0.8382, 0.0124], ["C", 0.501, 0.338, 0.0147], ["C", 0.6683, 0.6723, 0.0136], ["C", 0.8312, 0.003, 0.0136], ["C", 0.6669, 0.1686, 0.0146], ["C", 0.834, 0.5038, 0.0145], ["C", 0.0013, 0.8396, 0.0143], ["C", 0.9996, 0.3376, 0.0142], ["Si", 0.1666, 0.6673, 0.0569], ["Si", 0.3335, 0.0006, 0.0571], ["Si", 0.1656, 0.1671, 0.0565], ["Si", 0.3342, 0.5011, 0.056], ["Si", 0.5003, 0.834, 0.0559], ["Si", 0.5002, 0.3346, 0.0569], ["Si", 0.6667, 0.6678, 0.0562], ["Si", 0.8328, 0.0001, 0.0563], ["Si", 0.6667, 0.1665, 0.0571], ["Si", 0.8336, 0.5007, 0.057], ["Si", 0.0001, 0.8347, 0.0568], ["Si", 0.9999, 0.3339, 0.0567], ["C", 0.1667, 0.5, 0.0707], ["C", 0.3333, 0.8333, 0.0707], ["C", 0.1667, 1.0, 0.0707], ["C", 0.3333, 0.3333, 0.0707], ["C", 0.5, 0.6667, 0.0707], ["C", 0.5, 0.1667, 0.0707], ["C", 0.6667, 0.5, 0.0707], ["C", 0.8333, 0.8333, 0.0707], ["C", 0.6667, 1.0, 0.0707], ["C", 0.8333, 0.3333, 0.0707], ["C", 0.0, 0.6667, 0.0707], ["C", 0.0, 0.1667, 0.0707], ["Si", 0.1667, 0.5, 0.1133], ["Si", 0.3333, 0.8333, 0.1133], ["Si", 0.1667, 1.0, 0.1133], ["Si", 0.3333, 0.3333, 0.1133], ["Si", 0.5, 0.6667, 0.1133], ["Si", 0.5, 0.1667, 0.1133], ["Si", 0.6667, 0.5, 0.1133], ["Si", 0.8333, 0.8333, 0.1133], ["Si", 0.6667, 1.0, 0.1133], ["Si", 0.8333, 0.3333, 0.1133], ["Si", 0.0, 0.6667, 0.1133], ["Si", 0.0, 0.1667, 0.1133], ["C", 0.1667, 0.6667, 0.1275], ["C", 0.3333, 0.0, 0.1275], ["C", 0.1667, 0.1667, 0.1275], ["C", 0.3333, 0.5, 0.1275], ["C", 0.5, 0.8333, 0.1275], ["C", 0.5, 0.3333, 0.1275], ["C", 0.6667, 0.6667, 0.1275], ["C", 0.8333, 0.0, 0.1275], ["C", 0.6667, 0.1667, 0.1275], ["C", 0.8333, 0.5, 0.1275], ["C", 0.0, 0.8333, 0.1275], ["C", 0.0, 0.3333, 0.1275], ["Si", 0.1667, 0.6667, 0.17], ["Si", 0.3333, 0.0, 0.17], ["Si", 0.1667, 0.1667, 0.17], ["Si", 0.3333, 0.5, 0.17], ["Si", 0.5, 0.8333, 0.17], ["Si", 0.5, 0.3333, 0.17], ["Si", 0.6667, 0.6667, 0.17], ["Si", 0.8333, 0.0, 0.17], ["Si", 0.6667, 0.1667, 0.17], ["Si", 0.8333, 0.5, 0.17], ["Si", 0.0, 0.8333, 0.17], ["Si", 0.0, 0.3333, 0.17], ["C", 1.0, 0.5, 0.184], ["C", 0.1667, 0.8333, 0.184], ["C", 0.0, 0.0, 0.184], ["C", 0.1667, 0.3333, 0.184], ["C", 0.3333, 0.6667, 0.184], ["C", 0.3333, 0.1667, 0.184], ["C", 0.5, 0.5, 0.184], ["C", 0.6667, 0.8333, 0.184], ["C", 0.5, 1.0, 0.184], ["C", 0.6667, 0.3333, 0.184], ["C", 0.8333, 0.6667, 0.184], ["C", 0.8333, 0.1667, 0.184], ["Si", 1.0, 0.5, 0.2266], ["Si", 0.1667, 0.8333, 0.2266], ["Si", 0.0, 0.0, 0.2266], ["Si", 0.1667, 0.3333, 0.2266], ["Si", 0.3333, 0.6667, 0.2266], ["Si", 0.3333, 0.1667, 0.2266], ["Si", 0.5, 0.5, 0.2266], ["Si", 0.6667, 0.8333, 0.2266], ["Si", 0.5, 1.0, 0.2266], ["Si", 0.6667, 0.3333, 0.2266], ["Si", 0.8333, 0.6667, 0.2266], ["Si", 0.8333, 0.1667, 0.2266], ["C", 0.1667, 0.6667, 0.2408], ["C", 0.3333, 0.0, 0.2408], ["C", 0.1667, 0.1667, 0.2408], ["C", 0.3333, 0.5, 0.2408], ["C", 0.5, 0.8333, 0.2408], ["C", 0.5, 0.3333, 0.2408], ["C", 0.6667, 0.6667, 0.2408], ["C", 0.8333, 0.0, 0.2408], ["C", 0.6667, 0.1667, 0.2408], ["C", 0.8333, 0.5, 0.2408], ["C", 0.0, 0.8333, 0.2408], ["C", 0.0, 0.3333, 0.2408], ["H", 0.1667, 0.6667, 0.2649], ["H", 0.3333, 0.0, 0.2649], ["H", 0.1667, 0.1667, 0.2649], ["H", 0.3333, 0.5, 0.2649], ["H", 0.5, 0.8333, 0.2649], ["H", 0.5, 0.3333, 0.2649], ["H", 0.6667, 0.6667, 0.2649], ["H", 0.8333, 0.0, 0.2649], ["H", 0.6667, 0.1667, 0.2649], ["H", 0.8333, 0.5, 0.2649], ["H", 0.0, 0.8333, 0.2649], ["H", 0.0, 0.3333, 0.2649], ["O", 0.0744, 0.3333, 0.8569], ["Hf", 0.8052, 0.8754, 0.8475], ["Hf", 0.1314, 0.2005, 0.8766], ["O", 0.6719, 0.3313, 0.9647], ["O", 0.4087, 0.3119, 0.7964], ["N", 0.6702, 0.8232, 0.6563], ["Hf", 0.617, 0.3323, 0.8078], ["O", 0.6937, 0.7541, 0.8117], ["O", 0.844, 0.8515, 0.8934], ["La", 0.4444, 0.6277, 0.9258], ["N", 0.6819, 0.5108, 0.7782], ["O", 0.1461, 0.8197, 0.6542], ["O", 0.4803, 0.4894, 0.6544], ["O", 0.7991, 0.0967, 0.7687], ["Hf", 0.0641, 0.8717, 0.8798], ["O", 0.2036, 0.959, 0.7997], ["O", 0.1201, 0.0764, 0.7627], ["La", 0.3367, 0.9285, 0.6864], ["La", 0.7259, 0.8221, 0.7557], ["O", 0.9362, 0.7641, 0.7502], ["Hf", 0.7015, 0.9941, 0.6823], ["O", 0.0883, 0.2566, 0.7947], ["Hf", 0.4867, 0.3341, 0.8731], ["O", 0.0053, 0.6914, 0.9048], ["O", 0.5823, 0.151, 0.7897], ["N", 0.0175, 0.0307, 0.845], ["O", 0.6221, 0.2626, 0.8526], ["O", 0.1608, 0.9767, 0.7098], ["Hf", 0.1551, 0.9138, 0.7525], ["La", 0.3271, 0.6807, 0.7492], ["O", 0.1861, 0.6852, 0.7095], ["O", 0.5363, 0.8597, 0.7715], ["O", 0.8209, 0.6456, 0.6524], ["O", 0.3144, 0.8616, 0.9141], ["O", 0.6745, 0.3305, 0.6551], ["O", 0.177, 0.8522, 0.9639], ["O", 0.9409, 0.7317, 0.844], ["O", 0.3173, 0.678, 0.9625], ["O", 0.3494, 0.1446, 0.6536], ["O", 0.3492, 0.5563, 0.8205], ["Hf", 0.8792, 0.5571, 0.7631], ["Hf", 0.6931, 0.5057, 0.9421], ["O", 0.329, 0.1716, 0.9654], ["Hf", 0.2544, 0.5377, 0.859], ["O", 0.4236, 0.2885, 0.7212], ["Hf", 0.6657, 0.1694, 0.933], ["Hf", 0.8019, 0.3427, 0.6886], ["O", 0.1653, 0.3576, 0.6542], ["O", 0.4929, 0.5856, 0.7601], ["O", 0.4981, 0.1742, 0.9091], ["O", 0.3366, 0.4076, 0.8871], ["La", 0.0042, 0.1972, 0.7418], ["O", 0.7201, 0.9999, 0.8472], ["Hf", 0.8399, 0.975, 0.9288], ["Hf", 0.5813, 0.0458, 0.7536], ["N", 0.525, 0.5084, 0.96], ["La", 0.2559, 0.2338, 0.6846], ["O", 0.6703, 0.8403, 0.9606], ["Hf", 0.1521, 0.6879, 0.9338], ["Hf", 0.5854, 0.4663, 0.7342], ["O", 0.995, 0.3669, 0.7084], ["Hf", 0.5095, 0.6554, 0.6811], ["La", 0.4908, 0.9537, 0.8692], ["Hf", 0.1173, 0.7632, 0.8207], ["O", 0.9751, 0.9919, 0.9625], ["O", 0.1072, 0.6869, 0.7778], ["O", 0.5876, 0.4752, 0.8398], ["O", 0.5306, 0.9967, 0.6538], ["O", 0.8457, 0.6713, 0.964], ["O", 0.1661, 0.5275, 0.9106], ["N", 0.7795, 0.4581, 0.7242], ["Hf", 0.2016, 0.1546, 0.8059], ["O", 0.3376, 0.6684, 0.6547], ["O", 0.9809, 0.4852, 0.6554], ["O", 0.6545, 0.6516, 0.7107], ["O", 0.8344, 0.3454, 0.9137], ["O", 0.6769, 0.1452, 0.7115], ["O", 0.8449, 0.9871, 0.7132], ["O", 0.8439, 0.4225, 0.8068], ["O", 0.8319, 0.1772, 0.9625], ["La", 0.862, 0.4889, 0.8684], ["N", 0.9918, 0.1678, 0.9113], ["O", 0.4978, 0.0336, 0.963], ["O", 0.2321, 0.8888, 0.8565], ["O", 0.1805, 0.0502, 0.905], ["O", 0.318, 0.5154, 0.7066], ["O", 0.3039, 0.2034, 0.8504], ["O", 0.8279, 0.1735, 0.6561], ["O", 0.5275, 0.8368, 0.7089], ["O", 0.0162, 0.0175, 0.6552], ["Hf", 0.0182, 0.3414, 0.933], ["O", 0.1158, 0.6029, 0.8457], ["La", 0.9258, 0.8134, 0.6861], ["La", 0.8818, 0.2134, 0.8174], ["Hf", 0.5178, 0.551, 0.8034], ["O", 0.3617, 0.9431, 0.7445], ["O", 0.6638, 0.0048, 0.9123], ["O", 0.1582, 0.3471, 0.9635], ["Hf", 0.156, 0.5219, 0.6823], ["Hf", 0.3179, 0.0372, 0.9346], ["O", 0.4277, 0.7173, 0.8773], ["O", 0.6603, 0.4919, 0.8983], ["O", 0.0108, 0.5129, 0.9631]]}, "structure_after_r2scan": {"lattice_angstrom": [[9.228, 5.328, 0.0], [-9.228, 5.328, 0.0], [0.0, 0.0, 44.44]], "sites_fractional": [["Si", 0.9938, 0.4951, 0.6168], ["Si", 0.1601, 0.8275, 0.617], ["Si", 0.0025, 0.0013, 0.618], ["Si", 0.1661, 0.3348, 0.6167], ["Si", 0.3338, 0.6654, 0.616], ["Si", 0.3369, 0.1599, 0.6165], ["Si", 0.4974, 0.4952, 0.6165], ["Si", 0.6681, 0.8278, 0.617], ["Si", 0.5062, 0.9973, 0.6165], ["Si", 0.6669, 0.3311, 0.6175], ["Si", 0.8297, 0.6601, 0.6158], ["Si", 0.8325, 0.1656, 0.6175], ["C", 0.1639, 0.6619, 0.6034], ["C", 0.3339, 0.9927, 0.603], ["C", 0.1702, 0.1675, 0.6037], ["C", 0.3327, 0.4989, 0.6023], ["C", 0.5013, 0.8299, 0.6024], ["C", 0.5004, 0.3302, 0.6031], ["C", 0.6641, 0.6614, 0.6021], ["C", 0.834, 0.9993, 0.6036], ["C", 0.6676, 0.1659, 0.6026], ["C", 0.8316, 0.4957, 0.602], ["C", 0.9973, 0.8321, 0.6026], ["C", 0.9981, 0.3308, 0.603], ["Si", 0.1658, 0.6656, 0.5604], ["Si", 0.3334, 0.9984, 0.5603], ["Si", 0.1673, 0.1669, 0.5606], ["Si", 0.3333, 0.4999, 0.56], ["Si", 0.5002, 0.8326, 0.5601], ["Si", 0.5004, 0.333, 0.5603], ["Si", 0.666, 0.6658, 0.56], ["Si", 0.8334, 0.9999, 0.5606], ["Si", 0.667, 0.1667, 0.5602], ["Si", 0.833, 0.4989, 0.5599], ["Si", 0.9994, 0.8334, 0.5603], ["Si", 0.9992, 0.3326, 0.5603], ["C", 0.1667, 0.5, 0.546], ["C", 0.3333, 0.8333, 0.546], ["C", 0.1667, 1.0, 0.546], ["C", 0.3333, 0.3333, 0.546], ["C", 0.5, 0.6667, 0.546], ["C", 0.5, 0.1667, 0.546], ["C", 0.6667, 0.5, 0.546], ["C", 0.8333, 0.8333, 0.546], ["C", 0.6667, 1.0, 0.546], ["C", 0.8333, 0.3333, 0.546], ["C", 0.0, 0.6667, 0.546], ["C", 0.0, 0.1667, 0.546], ["Si", 0.1667, 0.5, 0.5033], ["Si", 0.3333, 0.8333, 0.5033], ["Si", 0.1667, 1.0, 0.5033], ["Si", 0.3333, 0.3333, 0.5033], ["Si", 0.5, 0.6667, 0.5033], ["Si", 0.5, 0.1667, 0.5033], ["Si", 0.6667, 0.5, 0.5033], ["Si", 0.8333, 0.8333, 0.5033], ["Si", 0.6667, 1.0, 0.5033], ["Si", 0.8333, 0.3333, 0.5033], ["Si", 0.0, 0.6667, 0.5033], ["Si", 0.0, 0.1667, 0.5033], ["C", 0.1667, 0.6667, 0.4892], ["C", 0.3333, 0.0, 0.4892], ["C", 0.1667, 0.1667, 0.4892], ["C", 0.3333, 0.5, 0.4892], ["C", 0.5, 0.8333, 0.4892], ["C", 0.5, 0.3333, 0.4892], ["C", 0.6667, 0.6667, 0.4892], ["C", 0.8333, 0.0, 0.4892], ["C", 0.6667, 0.1667, 0.4892], ["C", 0.8333, 0.5, 0.4892], ["C", 0.0, 0.8333, 0.4892], ["C", 0.0, 0.3333, 0.4892], ["Si", 0.1667, 0.6667, 0.4467], ["Si", 0.3333, 0.0, 0.4467], ["Si", 0.1667, 0.1667, 0.4467], ["Si", 0.3333, 0.5, 0.4467], ["Si", 0.5, 0.8333, 0.4467], ["Si", 0.5, 0.3333, 0.4467], ["Si", 0.6667, 0.6667, 0.4467], ["Si", 0.8333, 0.0, 0.4467], ["Si", 0.6667, 0.1667, 0.4467], ["Si", 0.8333, 0.5, 0.4467], ["Si", 0.0, 0.8333, 0.4467], ["Si", 0.0, 0.3333, 0.4467], ["C", 1.0, 0.5, 0.4326], ["C", 0.1667, 0.8333, 0.4326], ["C", 0.0, 0.0, 0.4326], ["C", 0.1667, 0.3333, 0.4326], ["C", 0.3333, 0.6667, 0.4326], ["C", 0.3333, 0.1667, 0.4326], ["C", 0.5, 0.5, 0.4326], ["C", 0.6667, 0.8333, 0.4326], ["C", 0.5, 1.0, 0.4326], ["C", 0.6667, 0.3333, 0.4326], ["C", 0.8333, 0.6667, 0.4326], ["C", 0.8333, 0.1667, 0.4326], ["Si", 1.0, 0.5, 0.39], ["Si", 0.1667, 0.8333, 0.39], ["Si", 0.0, 0.0, 0.39], ["Si", 0.1667, 0.3333, 0.39], ["Si", 0.3333, 0.6667, 0.39], ["Si", 0.3333, 0.1667, 0.39], ["Si", 0.5, 0.5, 0.39], ["Si", 0.6667, 0.8333, 0.39], ["Si", 0.5, 1.0, 0.39], ["Si", 0.6667, 0.3333, 0.39], ["Si", 0.8333, 0.6667, 0.39], ["Si", 0.8333, 0.1667, 0.39], ["C", 0.1667, 0.6667, 0.3758], ["C", 0.3333, 0.0, 0.3758], ["C", 0.1667, 0.1667, 0.3758], ["C", 0.3333, 0.5, 0.3758], ["C", 0.5, 0.8333, 0.3758], ["C", 0.5, 0.3333, 0.3758], ["C", 0.6667, 0.6667, 0.3758], ["C", 0.8333, 0.0, 0.3758], ["C", 0.6667, 0.1667, 0.3758], ["C", 0.8333, 0.5, 0.3758], ["C", 0.0, 0.8333, 0.3758], ["C", 0.0, 0.3333, 0.3758], ["H", 0.1667, 0.6667, 0.3518], ["H", 0.3333, 0.0, 0.3518], ["H", 0.1667, 0.1667, 0.3518], ["H", 0.3333, 0.5, 0.3518], ["H", 0.5, 0.8333, 0.3518], ["H", 0.5, 0.3333, 0.3518], ["H", 0.6667, 0.6667, 0.3518], ["H", 0.8333, 0.0, 0.3518], ["H", 0.6667, 0.1667, 0.3518], ["H", 0.8333, 0.5, 0.3518], ["H", 0.0, 0.8333, 0.3518], ["H", 0.0, 0.3333, 0.3518], ["Si", 0.9981, 0.5012, 0.0009], ["Si", 0.1668, 0.8386, 0.0015], ["Si", 0.9972, 0.0015, 0.9986], ["Si", 0.1685, 0.3379, 0.999], ["Si", 0.3309, 0.6701, 0.9988], ["Si", 0.3316, 0.1717, 0.0014], ["Si", 0.5085, 0.5032, 0.9984], ["Si", 0.6682, 0.8356, 0.9975], ["Si", 0.4962, 0.0033, 0.9997], ["Si", 0.6654, 0.3319, 0.0021], ["Si", 0.8371, 0.6726, 0.0005], ["Si", 0.8332, 0.1678, 0.0006], ["C", 0.1654, 0.6691, 0.0141], ["C", 0.3329, 0.0038, 0.0148], ["C", 0.1637, 0.1693, 0.0136], ["C", 0.3373, 0.5044, 0.0122], ["C", 0.4996, 0.836, 0.0121], ["C", 0.5006, 0.335, 0.0147], ["C", 0.6694, 0.6715, 0.0137], ["C", 0.832, 0.0016, 0.0136], ["C", 0.6659, 0.1659, 0.0143], ["C", 0.8323, 0.5015, 0.0144], ["C", 0.0013, 0.8381, 0.0143], ["C", 0.0001, 0.3352, 0.0139], ["Si", 0.1665, 0.6669, 0.0567], ["Si", 0.3333, 0.0005, 0.057], ["Si", 0.1655, 0.1669, 0.0563], ["Si", 0.3346, 0.5009, 0.0558], ["Si", 0.5001, 0.8336, 0.0558], ["Si", 0.5001, 0.334, 0.0569], ["Si", 0.667, 0.6677, 0.0562], ["Si", 0.8329, 0.9998, 0.0563], ["Si", 0.6663, 0.1659, 0.0569], ["Si", 0.833, 0.5003, 0.0569], ["Si", 1.0, 0.8344, 0.0567], ["Si", 0.0, 0.3332, 0.0566], ["C", 0.1667, 0.5, 0.0707], ["C", 0.3333, 0.8333, 0.0707], ["C", 0.1667, 1.0, 0.0707], ["C", 0.3333, 0.3333, 0.0707], ["C", 0.5, 0.6667, 0.0707], ["C", 0.5, 0.1667, 0.0707], ["C", 0.6667, 0.5, 0.0707], ["C", 0.8333, 0.8333, 0.0707], ["C", 0.6667, 1.0, 0.0707], ["C", 0.8333, 0.3333, 0.0707], ["C", 0.0, 0.6667, 0.0707], ["C", 0.0, 0.1667, 0.0707], ["Si", 0.1667, 0.5, 0.1133], ["Si", 0.3333, 0.8333, 0.1133], ["Si", 0.1667, 1.0, 0.1133], ["Si", 0.3333, 0.3333, 0.1133], ["Si", 0.5, 0.6667, 0.1133], ["Si", 0.5, 0.1667, 0.1133], ["Si", 0.6667, 0.5, 0.1133], ["Si", 0.8333, 0.8333, 0.1133], ["Si", 0.6667, 1.0, 0.1133], ["Si", 0.8333, 0.3333, 0.1133], ["Si", 0.0, 0.6667, 0.1133], ["Si", 0.0, 0.1667, 0.1133], ["C", 0.1667, 0.6667, 0.1275], ["C", 0.3333, 0.0, 0.1275], ["C", 0.1667, 0.1667, 0.1275], ["C", 0.3333, 0.5, 0.1275], ["C", 0.5, 0.8333, 0.1275], ["C", 0.5, 0.3333, 0.1275], ["C", 0.6667, 0.6667, 0.1275], ["C", 0.8333, 0.0, 0.1275], ["C", 0.6667, 0.1667, 0.1275], ["C", 0.8333, 0.5, 0.1275], ["C", 0.0, 0.8333, 0.1275], ["C", 0.0, 0.3333, 0.1275], ["Si", 0.1667, 0.6667, 0.17], ["Si", 0.3333, 0.0, 0.17], ["Si", 0.1667, 0.1667, 0.17], ["Si", 0.3333, 0.5, 0.17], ["Si", 0.5, 0.8333, 0.17], ["Si", 0.5, 0.3333, 0.17], ["Si", 0.6667, 0.6667, 0.17], ["Si", 0.8333, 0.0, 0.17], ["Si", 0.6667, 0.1667, 0.17], ["Si", 0.8333, 0.5, 0.17], ["Si", 0.0, 0.8333, 0.17], ["Si", 0.0, 0.3333, 0.17], ["C", 1.0, 0.5, 0.184], ["C", 0.1667, 0.8333, 0.184], ["C", 0.0, 0.0, 0.184], ["C", 0.1667, 0.3333, 0.184], ["C", 0.3333, 0.6667, 0.184], ["C", 0.3333, 0.1667, 0.184], ["C", 0.5, 0.5, 0.184], ["C", 0.6667, 0.8333, 0.184], ["C", 0.5, 1.0, 0.184], ["C", 0.6667, 0.3333, 0.184], ["C", 0.8333, 0.6667, 0.184], ["C", 0.8333, 0.1667, 0.184], ["Si", 1.0, 0.5, 0.2266], ["Si", 0.1667, 0.8333, 0.2266], ["Si", 0.0, 0.0, 0.2266], ["Si", 0.1667, 0.3333, 0.2266], ["Si", 0.3333, 0.6667, 0.2266], ["Si", 0.3333, 0.1667, 0.2266], ["Si", 0.5, 0.5, 0.2266], ["Si", 0.6667, 0.8333, 0.2266], ["Si", 0.5, 1.0, 0.2266], ["Si", 0.6667, 0.3333, 0.2266], ["Si", 0.8333, 0.6667, 0.2266], ["Si", 0.8333, 0.1667, 0.2266], ["C", 0.1667, 0.6667, 0.2408], ["C", 0.3333, 0.0, 0.2408], ["C", 0.1667, 0.1667, 0.2408], ["C", 0.3333, 0.5, 0.2408], ["C", 0.5, 0.8333, 0.2408], ["C", 0.5, 0.3333, 0.2408], ["C", 0.6667, 0.6667, 0.2408], ["C", 0.8333, 0.0, 0.2408], ["C", 0.6667, 0.1667, 0.2408], ["C", 0.8333, 0.5, 0.2408], ["C", 0.0, 0.8333, 0.2408], ["C", 0.0, 0.3333, 0.2408], ["H", 0.1667, 0.6667, 0.2649], ["H", 0.3333, 0.0, 0.2649], ["H", 0.1667, 0.1667, 0.2649], ["H", 0.3333, 0.5, 0.2649], ["H", 0.5, 0.8333, 0.2649], ["H", 0.5, 0.3333, 0.2649], ["H", 0.6667, 0.6667, 0.2649], ["H", 0.8333, 0.0, 0.2649], ["H", 0.6667, 0.1667, 0.2649], ["H", 0.8333, 0.5, 0.2649], ["H", 0.0, 0.8333, 0.2649], ["H", 0.0, 0.3333, 0.2649], ["O", 0.0662, 0.3267, 0.8567], ["Hf", 0.8209, 0.8669, 0.8469], ["Hf", 0.1215, 0.1863, 0.8748], ["O", 0.671, 0.3253, 0.9644], ["O", 0.4084, 0.3121, 0.7956], ["N", 0.6669, 0.8195, 0.6558], ["Hf", 0.6156, 0.3235, 0.8073], ["O", 0.7017, 0.744, 0.8114], ["O", 0.8674, 0.8537, 0.8929], ["La", 0.4084, 0.5667, 0.9268], ["N", 0.6824, 0.5015, 0.7778], ["O", 0.1461, 0.8176, 0.6535], ["O", 0.4824, 0.4914, 0.6536], ["O", 0.7903, 0.0814, 0.7686], ["Hf", 0.0888, 0.849, 0.8837], ["O", 0.1831, 0.954, 0.7986], ["O", 0.1387, 0.0933, 0.7589], ["La", 0.334, 0.9195, 0.6857], ["La", 0.723, 0.8161, 0.7559], ["O", 0.9374, 0.7628, 0.75], ["Hf", 0.6997, 0.991, 0.6815], ["O", 0.0856, 0.2619, 0.7915], ["Hf", 0.4801, 0.3134, 0.8723], ["O", 0.9837, 0.6587, 0.9066], ["O", 0.575, 0.1457, 0.7872], ["N", 0.0084, 0.0463, 0.8377], ["O", 0.6132, 0.2437, 0.8522], ["O", 0.158, 0.9712, 0.7086], ["Hf", 0.1557, 0.9163, 0.7514], ["La", 0.3202, 0.6693, 0.7491], ["O", 0.1851, 0.6773, 0.7088], ["O", 0.5285, 0.8492, 0.7703], ["O", 0.8211, 0.6441, 0.6518], ["O", 0.2613, 0.8481, 0.9099], ["O", 0.6756, 0.3295, 0.6544], ["O", 0.1763, 0.8466, 0.964], ["O", 0.9523, 0.7394, 0.8457], ["O", 0.3137, 0.673, 0.9615], ["O", 0.347, 0.1452, 0.6531], ["O", 0.3527, 0.5553, 0.822], ["Hf", 0.8804, 0.5548, 0.7628], ["Hf", 0.7037, 0.5021, 0.9414], ["O", 0.327, 0.1732, 0.9649], ["Hf", 0.2457, 0.5286, 0.8592], ["O", 0.4366, 0.2842, 0.7184], ["Hf", 0.66, 0.1578, 0.9333], ["Hf", 0.8001, 0.3408, 0.688], ["O", 0.1656, 0.3517, 0.6537], ["O", 0.4925, 0.5776, 0.7606], ["O", 0.4904, 0.1526, 0.9087], ["O", 0.3212, 0.3877, 0.8864], ["La", 0.9952, 0.1931, 0.7409], ["O", 0.7105, 0.972, 0.8471], ["Hf", 0.8413, 0.9627, 0.9284], ["Hf", 0.5764, 0.0367, 0.7524], ["N", 0.5368, 0.5025, 0.9603], ["La", 0.2512, 0.2243, 0.6852], ["O", 0.6761, 0.8397, 0.9606], ["Hf", 0.1404, 0.6701, 0.9358], ["Hf", 0.586, 0.462, 0.7339], ["O", 0.9919, 0.3595, 0.7072], ["Hf", 0.5081, 0.6514, 0.6809], ["La", 0.4983, 0.9391, 0.8702], ["Hf", 0.1197, 0.7638, 0.8201], ["O", 0.9813, 0.992, 0.9621], ["O", 0.1079, 0.6786, 0.778], ["O", 0.5856, 0.4603, 0.84], ["O", 0.5291, 0.995, 0.6533], ["O", 0.8504, 0.6714, 0.9637], ["O", 0.1528, 0.513, 0.9111], ["N", 0.7849, 0.4616, 0.7235], ["Hf", 0.1965, 0.1575, 0.8034], ["O", 0.3346, 0.6641, 0.6541], ["O", 0.9825, 0.4826, 0.6547], ["O", 0.6534, 0.6479, 0.7104], ["O", 0.8256, 0.3323, 0.913], ["O", 0.6756, 0.1419, 0.7113], ["O", 0.8423, 0.9806, 0.7124], ["O", 0.8397, 0.4099, 0.8086], ["O", 0.8304, 0.1727, 0.9625], ["La", 0.8574, 0.4753, 0.867], ["N", 0.9853, 0.1582, 0.9103], ["O", 0.4889, 0.0225, 0.9624], ["O", 0.2486, 0.8878, 0.8532], ["O", 0.1786, 0.0449, 0.9038], ["O", 0.3157, 0.5063, 0.7062], ["O", 0.297, 0.1952, 0.8486], ["O", 0.8257, 0.1682, 0.6553], ["O", 0.5239, 0.8331, 0.7078], ["O", 0.013, 0.0122, 0.6546], ["Hf", 0.0068, 0.3253, 0.9331], ["O", 0.1114, 0.5997, 0.8466], ["La", 0.921, 0.8084, 0.6858], ["La", 0.8758, 0.1916, 0.8178], ["Hf", 0.5187, 0.5446, 0.8039], ["O", 0.3571, 0.9377, 0.7436], ["O", 0.6667, 0.9993, 0.9124], ["O", 0.1648, 0.3495, 0.9622], ["Hf", 0.1553, 0.5145, 0.6815], ["Hf", 0.3107, 0.0323, 0.9356], ["O", 0.4121, 0.6985, 0.8815], ["O", 0.6422, 0.4746, 0.8989], ["O", 0.9998, 0.5021, 0.9635]]}, "definitions": "The barrier for holes is the channel's valence edge less the insulator's, and that for electrons is the insulator's conduction edge less the channel's. By our own rule, the glass's valence edge passes over one filled level for every 20 anions, which in oxides usually puts it 0.2 to 0.7 eV under the highest, and with nitrogen can put it further. Its conduction edge passes over up to as many empty levels that are spread over fewer than ten atoms.", "run_times": ["r²SCAN and HSE06 on the channel's crystal (8 atoms): 8 s on 16 vCPUs (Intel Xeon).", "melt, quench and vibrations of the glass with PET-MAD, 6 runs (94 atoms): 1,290 to 2,328 s each on 4 vCPUs (AMD EPYC, Intel Xeon).", "r²SCAN relaxation of the glass in the DFT code, 6 runs (94 atoms): 141 to 1,200 s each on 16 vCPUs (AMD EPYC, Intel Xeon).", "levels of the glass in the DFT code, once with HSE06 and twice with dielectric-dependent PBE0, 6 runs (94 atoms): 397 to 1,052 s each on 16 vCPUs (AMD EPYC, Intel Xeon).", "melt and quench of the insulator on the channel with PET-MAD, 10 runs (271 atoms): 1,220 to 4,034 s each on 16 vCPUs (AMD EPYC).", "r²SCAN relaxation of the stack in the DFT code, 10 runs (367 atoms): 271 to 783 s each on 16 vCPUs (AMD EPYC, Intel Xeon)."]}